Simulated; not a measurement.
{"formula": "CdSe", "space_group": "P6_3mc", "property": "a dopant's or impurity's charge states, levels and formation energy", "of": {"defect": "Ti on Cd's site"}, "series": ["Guests on Cd's site in CdSe (P6_3mc)", "Ti on Cd's site in different crystals"], "results": {"r²SCAN+rVV10": {"method": {"name": "r²SCAN+rVV10 supercell at one k-point, searched from several starting structures in PBEsol, corrected for its size, and set against HSE06's band edges, with the energies of the states that are stable or nearly so from a larger supercell of 96 atoms at four k-points", "program": "VASP 6.6.1 for the supercells and the alignment of the band edges, and our DFT code for the host's permittivities, gap in HSE06 and competing phases, with our own scripts for the search, the relaxations and the size correction", "known_error": "As it's run here, against 45 measured levels of 3d metals on a site (19 in Si or Ge), this method was 0.21 eV off on average, or 17% of the gap (101% at worst), and mostly too high, where guessing mid-gap is 24% off. Any that it didn't find in the gap (8) count as at its edge. That missed our pass mark, since it often mistook the change from one guest to another. As it's run here, 30 levels of 3d metals were 0.19 eV from measured ones on average, or 22% of their mean depth, and mostly too high. Any that it didn't find in the gap (1) count as at its edge. The tests of the method as it's run here weren't blind: the calculation, and our rules for which values count, were refined after results on those cases had been seen, though nothing was fitted to them. With earlier builds and no larger supercell, a blind test passed our mark on 28 levels of Ti to Cu, nearly all in tetrahedral semiconductors, whose depths were 0.18 eV from measured ones on average (21% of the mean depth), though both in gaps of over 3.5 eV were 0.8 eV too high. Formation energies were checked only for 8 interstitial 3d metals in Si, and were 0.43 eV (16%) from measured ones on average, and mostly too low.", "formation_energies": "They are VASP's, all lowered by 0.03 eV, which is our DFT code's difference from it on single points at a charge of +1, each with its own elements. That is because VASP's PAW files here are lighter."}, "values": {"host_band_gap_in_HSE06_eV": 1.58, "stable_charges": [2, 1, 0], "transition_levels": [{"charges": "+2/+1", "above_valence_band_eV": 0.79, "below_conduction_band_eV": 0.79}, {"charges": "+1/0", "above_valence_band_eV": 1.51, "below_conduction_band_eV": 0.08}], "formation_energy_with_fermi_level_at_valence_band_top_eV": {"+2": -1.17, "+1": -0.38, "0": 1.13}, "formation_energy_with_fermi_level_in_mid_gap_eV": 0.42, "growth_for_these_energies": {"favours_the_defect": "most", "chemical_potentials_from_elements_at_0_K_eV": {"Ti": -1.28, "Cd": 0.0}, "in_equilibrium_with": ["elemental Cd", "solid Ti₃Se₄ from the Materials Project"]}, "unpaired_electrons": {"+2": 0, "+1": 1, "0": 2}, "capture_of_a_carrier": {"check_of_the_relaxation_energy": {"method": "r²SCAN+rVV10 in VASP, on its own structures, corrected for each cell's size", "in_the_first_supercell_at_one_k_point_eV": 0.29, "in_96_atoms_with_four_k_points_eV": 0.31}, "charge_before": 2, "captures": "electron", "zero_phonon_line_eV": 0.79, "relaxation_energy_eV": 0.29, "mean_phonon_energy_meV": 23, "huang_rhys_factor": 12.6, "classical_barrier_to_nonradiative_capture_eV": 0.21, "emission_peak_if_radiative_eV": 0.5, "emission_width_at_300_K_eV": 0.3}}, "bader_charges": {"method": "Bader's partition of r²SCAN+rVV10's density in our DFT code, on VASP's structures and spins, in units of e. They are usually much smaller than formal charges.", "by_the_cell's_charge": {"+2": {"guest": 1.73, "atom_that_it_replaces": 0.82, "nearest_neighbours": [{"element": "Se", "count": 4, "mean_charge": -0.87, "in_the_perfect_crystal": -0.82}]}, "+1": {"guest": 1.61, "atom_that_it_replaces": 0.82, "nearest_neighbours": [{"element": "Se", "count": 4, "mean_charge": -0.92, "in_the_perfect_crystal": -0.82}]}, "0": {"guest": 1.36, "atom_that_it_replaces": 0.82, "nearest_neighbours": [{"element": "Se", "count": 4, "mean_charge": -0.94, "in_the_perfect_crystal": -0.82}]}}}, "second_code": {"method": "Our DFT code repeated the stable states in r²SCAN+rVV10 as single points on VASP's structures and spins, with its own PAW files and its own energies of the elements. It then searched each for a lower electronic state, with the spin free and the atoms held. The structures, the band edges, any change in a larger supercell and any hydrogen-like estimate are taken from the first calculation, so those aren't checked.", "levels_above_valence_band": {"(+2/+1)": {"VASP_eV": 0.79, "dft_eV": 0.78, "difference_as_percent_of_the_gap": -0.9}, "(+1/0)": {"VASP_eV": 1.51, "dft_eV": 1.51, "difference_as_percent_of_the_gap": 0.3}}, "formation_energy_from_the_elements_in_mid_gap": {"VASP_eV": -0.84, "dft_eV": -0.87, "difference_as_percent": -3.3}, "search_by_charge": {"+2": "It found no state more than 0.05 eV lower.", "+1": "It found no state more than 0.05 eV lower.", "0": "It found no state more than 0.05 eV lower."}}, "g0w0": {"method": "Our DFT code ran G₀W₀ from r²SCAN, without spin–orbit coupling, on the host's own cell, with a k-mesh of 4×4×3, and on the defect's closed shells, with the supercell's 48 sites and one k-point. A closed shell's quasiparticle gives the level with the atoms held, and our own code corrects that for the cell's size, taking its charge as a point. VASP's energy of the relaxation that follows is added where an electron leaves, and subtracted where one arrives. A level that takes several electrons at once is the mean of its steps. These levels weren't converged in the cell's size or checked against measurements, and a d or f level can depend strongly on the functional from which G₀W₀ starts.", "host's_gap_eV": 1.81, "levels": {"(+2/+1)": {"r²SCAN+rVV10's_level_as_percent_of_HSE06's_gap": 50, "G₀W₀'s_level_above_its_valence_band_eV": 1.04, "as_percent_of_its_gap": 57, "steps": [{"from_charge": 2, "to_charge": 1, "G₀W₀'s_level_with_the_atoms_held_eV": 1.31, "r²SCAN+rVV10's_relaxation_energy_eV": 0.29, "change_in_a_larger_supercell_eV": 0.02}]}}}}, "HSE06": {"method": {"name": "HSE06 supercell at one k-point, with the atoms relaxed from where r²SCAN+rVV10 left them after a search in PBEsol, and corrected for its size, with r²SCAN+rVV10's changes of energy in a larger supercell of 96 atoms at four k-points", "program": "Our DFT code, after the semilocal runs in VASP 6.6.1, with our own scripts for the search, the relaxations and the size correction", "known_error": "As it's run here, against 45 measured levels of 3d metals on a site (19 in Si or Ge), this method was 0.18 eV off on average, or 16% of the gap (101% at worst), where guessing mid-gap is 24% off. Any that it didn't find in the gap (7) count as at its edge. That missed our pass mark, since it often mistook the change from one guest to another. As it's run here, 30 levels of 3d metals were 0.18 eV from measured ones on average, or 21% of their mean depth. Any that it didn't find in the gap (5) count as at its edge. The tests of the method as it's run here weren't blind: the calculation, and our rules for which values count, were refined after results on those cases had been seen, though nothing was fitted to them."}, "values": {"host_band_gap_eV": 1.58, "stable_charges": [2, 1, 0], "transition_levels": [{"charges": "+2/+1", "above_valence_band_eV": 0.44, "below_conduction_band_eV": 1.14}, {"charges": "+1/0", "above_valence_band_eV": 1.4, "below_conduction_band_eV": 0.19}], "capture_of_a_carrier": {"check_of_the_relaxation_energy": {"method": "r²SCAN+rVV10 in VASP, on its own structures, corrected for each cell's size", "in_the_first_supercell_at_one_k_point_eV": 0.29, "in_96_atoms_with_four_k_points_eV": 0.31}, "charge_before": 2, "captures": "electron", "zero_phonon_line_eV": 1.14, "relaxation_energy_eV": 0.39, "mean_phonon_energy_meV": 25, "huang_rhys_factor": 15.8, "classical_barrier_to_nonradiative_capture_eV": 0.36, "emission_peak_if_radiative_eV": 0.75, "emission_width_at_300_K_eV": 0.35}}, "second_code": {"method": "For a random sample, VASP repeated this study in HSE06 with its own PAW files, from the same structures of r²SCAN's, which it relaxed. It shares the host's gap, the step from the supercell's k-point to the valence-band top, the permittivity and r²SCAN's changes in a larger supercell. It tried only the spins that r²SCAN had, and made no search for a lower state.", "levels_above_valence_band": {"(+2/+1)": {"dft_eV": 0.44, "VASP_eV": 0.4, "difference_as_percent_of_the_gap": -2.7}, "(+1/0)": {"dft_eV": 1.4, "VASP_eV": 1.43, "difference_as_percent_of_the_gap": 2.3}}, "formation_energy_from_the_elements_in_mid_gap": {"dft_eV": -1.19, "VASP_eV": -1.24, "difference_as_percent": -4.3}}}, "DD-RSH-CAM": {"method": {"name": "DD-RSH-CAM supercell at one k-point, with the atoms relaxed from where r²SCAN+rVV10 left them after a search in PBEsol, and corrected for its size, with r²SCAN+rVV10's changes of energy in a larger supercell of 96 atoms at four k-points", "program": "Our DFT code, after the semilocal runs in VASP 6.6.1, with our own scripts for the search, the relaxations and the size correction", "known_error": "As it's run here, against 42 measured levels of 3d metals on a site (19 in Si or Ge), this method was 0.23 eV off on average, or 19% of the gap (89% at worst), where guessing mid-gap is 24% off. Any that it didn't find in the gap (7) count as at its edge. That missed our pass mark, since it often mistook the change from one guest to another. It gave no value for 3 more. As it's run here, 27 levels of 3d metals were 0.44 eV from measured ones on average, or 51% of their mean depth. We count that as a miss. Any that it didn't find in the gap (7) count as at its edge. It gave no value for 3 more, which may be the harder ones. The tests of the method as it's run here weren't blind: the calculation, and our rules for which values count, were refined after results on those cases had been seen, though nothing was fitted to them."}, "values": {"host_band_gap_eV": 2.1, "stable_charges": [2, 1, 0], "transition_levels": [{"charges": "+2/+1", "above_valence_band_eV": 0.34, "below_conduction_band_eV": 1.77}, {"charges": "+1/0", "above_valence_band_eV": 1.5, "below_conduction_band_eV": 0.6}], "capture_of_a_carrier": {"charge_before": 0, "captures": "hole", "zero_phonon_line_eV": 1.5, "relaxation_energy_eV": 0.42, "mean_phonon_energy_meV": 23, "huang_rhys_factor": 18.2, "classical_barrier_to_nonradiative_capture_eV": 0.7, "emission_peak_if_radiative_eV": 1.08, "emission_width_at_300_K_eV": 0.36}}, "second_code": {"method": "For a random sample, VASP repeated this study in DD-RSH-CAM with its own PAW files, from the same structures of r²SCAN's, which it relaxed. It shares the host's gap, the step from the supercell's k-point to the valence-band top, the permittivity and r²SCAN's changes in a larger supercell. It tried only the spins that r²SCAN had, and made no search for a lower state.", "levels_above_valence_band": {"(+2/+1)": {"dft_eV": 0.34, "VASP_eV": 0.36, "difference_as_percent_of_the_gap": 1.2}, "(+1/0)": {"dft_eV": 1.5, "VASP_eV": 1.47, "difference_as_percent_of_the_gap": -1.1}}}}}, "agreement": "The functionals r²SCAN+rVV10, HSE06 and DD-RSH-CAM agree that this defect can turn positive (a donor level), and that it is stable at a charge of +2, +1 and 0. A level counts here however deep it is, and needn't dope the crystal. Of the levels that can be compared, (+2/+1) differs most: r²SCAN+rVV10, HSE06 and DD-RSH-CAM put it 50%, 28% and 16% of the way up their gaps, and differ by 34% of the gap. These results aren't independent: the hybrids start from r²SCAN+rVV10's structures and spins, or from each other's, and try no other charge, and r²SCAN+rVV10 takes HSE06's band edges.", "formation_energy_from_the_elements_in_mid_gap": {"about": "The guest comes from its element at 0 K, and any atom that it replaces returns to its own, so no compound limits their chemical potentials. The Fermi level is in the middle of HSE06's gap, and each method has its own lowest charge there. The elements have r²SCAN's structures and magnetic orders in each method, but for weak moments and moves worth under 0.05 eV, and any change that r²SCAN found in a larger supercell is added in each. Unless it's noted otherwise, the r²SCAN and rev-vdW-DF2 values are VASP's, shifted by our DFT code's difference from it on single points in r²SCAN. The HSE06 value comes from the same code and supercells as its levels, with no dispersion forces. The rev-vdW-DF2 value comes from single points in VASP on r²SCAN's structures and spins, at each charge within 0.5 eV of the lowest in r²SCAN. HSE06's and rev-vdW-DF2's formation energies haven't been checked against measurements. The charge in mid-gap is +1 in r²SCAN+rVV10, +1 in HSE06, +2 in rev-vdW-DF2. HSE06's value rests on elemental Ti, and a hybrid is poorly suited to a metal with partly filled d bands.", "r²SCAN+rVV10": {"program": "VASP, shifted towards our DFT code", "charge": 1, "energy_eV": -0.87}, "HSE06": {"program": "our DFT code", "charge": 1, "energy_eV": -1.19, "by_charge_with_fermi_level_at_valence_band_top_eV": {"+2": -2.42, "+1": -1.98, "0": -0.58}}, "rev-vdW-DF2": {"program": "VASP, shifted towards our DFT code", "charge": 2, "energy_eV": -0.93}, "agreement": {"on_the_sign": "they agree", "spread_eV": 0.32, "spread_as_percent_of_the_mean_size": 32}}, "explaining_quantities": {"about": "These are for the first supercell, and the charges that came out stable, except those whose energy is only an estimate. Each functional relaxes from the last one's structure, and stops once it's predicted to gain under 8 meV more (16 in r²SCAN, after its first step), so distances may be a few hundredths of an Å off its own minimum, or still the last one's. One k-point can split bonds that should be equal, by as much as 6% for a soft centre in a narrow gap, and so a splitting of that size doesn't show a real distortion. A guest's move off its site may be false too. Orbitals are Kohn–Sham ones at the supercell's one k-point, which misses the band edges, and count from that functional's own valence-band top with no correction for the cell's charge, so they aren't transition levels. The nearest atoms needn't all be bonded.", "host_band_edges_on_r²SCAN+rVV10's_structure_with_the_mean_potentials_aligned": {"r²SCAN+rVV10": {"valence_band_top_eV": 0.0, "conduction_band_bottom_eV": 1.07}, "HSE06": {"valence_band_top_eV": -0.29, "conduction_band_bottom_eV": 1.3}}, "host_static_permittivity_in_r²SCAN_principal_values": [9.4, 9.4, 9.9], "r²SCAN+rVV10": {"moments_and_shares": "within VASP's atomic spheres", "nearest_atoms_of_the_replaced_atom_Å": {"Se": [2.64, 2.64, 2.64, 2.65]}, "by_charge": {"+2": {"no_atom_moved_in_this_functional": true, "nearest_atoms_Å": {"Se": [2.42, 2.43, 2.43, 2.43]}, "guest_off_its_site_Å": 0.01, "largest_move_of_a_host_atom_Å": 0.22, "the_cell's_moment_μB": 0, "highest_filled_orbital": {"eV": -0.33, "percent_on_the_guest": 2}, "lowest_empty_orbital": {"eV": 1.15, "percent_on_the_guest": 82}}, "+1": {"no_atom_moved_in_this_functional": true, "nearest_atoms_Å": {"Se": [2.49, 2.49, 2.49, 2.5]}, "guest_off_its_site_Å": 0.01, "largest_move_of_a_host_atom_Å": 0.16, "the_cell's_moment_μB": 1, "moment_on_the_guest_μB": 0.91, "highest_filled_orbital": {"eV": 0.84, "percent_on_the_guest": 83}, "lowest_empty_orbital": {"eV": 1.4, "percent_on_the_guest": 85}}, "0": {"nearest_atoms_Å": {"Se": [2.58, 2.57, 2.57, 2.59]}, "guest_off_its_site_Å": 0.03, "largest_move_of_a_host_atom_Å": 0.08, "the_cell's_moment_μB": 2, "moment_on_the_guest_μB": 1.59, "highest_filled_orbital": {"eV": 1.6, "percent_on_the_guest": 87}, "lowest_empty_orbital": {"eV": 2.13, "percent_on_the_guest": 8}}}}, "HSE06": {"moments_and_shares": "Hirshfeld's and Voronoi's, in our DFT code", "nearest_atoms_of_the_replaced_atom_Å": {"Se": [2.64, 2.64, 2.64, 2.65]}, "by_charge": {"+2": {"nearest_atoms_Å": {"Se": [2.41, 2.41, 2.41, 2.41]}, "guest_off_its_site_Å": 0.01, "largest_move_of_a_host_atom_Å": 0.24, "the_cell's_moment_μB": 0, "highest_filled_orbital": {"eV": -0.35, "percent_on_the_guest": 1}, "lowest_empty_orbital": {"eV": 1.88, "percent_on_the_guest": 68}}, "+1": {"nearest_atoms_Å": {"Se": [2.51, 2.51, 2.51, 2.52]}, "guest_off_its_site_Å": 0.01, "largest_move_of_a_host_atom_Å": 0.14, "the_cell's_moment_μB": 1, "moment_on_the_guest_μB": 0.94, "highest_filled_orbital": {"eV": -0.04, "percent_on_the_guest": 54}, "lowest_empty_orbital": {"eV": 2.23, "percent_on_the_guest": 71}}, "0": {"nearest_atoms_Å": {"Se": [2.6, 2.6, 2.6, 2.61]}, "guest_off_its_site_Å": 0.02, "largest_move_of_a_host_atom_Å": 0.05, "the_cell's_moment_μB": 2, "moment_on_the_guest_μB": 1.75, "highest_filled_orbital": {"eV": 1.07, "percent_on_the_guest": 76}, "lowest_empty_orbital": {"eV": 2.67, "percent_on_the_guest": 2}}}}, "DD-RSH-CAM": {"moments_and_shares": "Hirshfeld's and Voronoi's, in our DFT code", "nearest_atoms_of_the_replaced_atom_Å": {"Se": [2.64, 2.64, 2.64, 2.65]}, "by_charge": {"+2": {"nearest_atoms_Å": {"Se": [2.4, 2.4, 2.4, 2.4]}, "guest_off_its_site_Å": 0.01, "largest_move_of_a_host_atom_Å": 0.26, "the_cell's_moment_μB": 0, "highest_filled_orbital": {"eV": -0.35, "percent_on_the_guest": 1}, "lowest_empty_orbital": {"eV": 2.57, "percent_on_the_guest": 62}}, "+1": {"nearest_atoms_Å": {"Se": [2.52, 2.52, 2.52, 2.52]}, "guest_off_its_site_Å": 0.01, "largest_move_of_a_host_atom_Å": 0.13, "the_cell's_moment_μB": 1, "moment_on_the_guest_μB": 0.96, "highest_filled_orbital": {"eV": -0.3, "percent_on_the_guest": 1}, "lowest_empty_orbital": {"eV": 2.96, "percent_on_the_guest": 67}}, "0": {"nearest_atoms_Å": {"Se": [2.62, 2.62, 2.62, 2.63]}, "guest_off_its_site_Å": 0.02, "largest_move_of_a_host_atom_Å": 0.03, "the_cell's_moment_μB": 2, "moment_on_the_guest_μB": 1.79, "highest_filled_orbital": {"eV": 0.46, "percent_on_the_guest": 70}, "lowest_empty_orbital": {"eV": 3.21, "percent_on_the_guest": 2}}}}}, "structure": {"host": {"relaxed_in": "r²SCAN+rVV10", "relaxed_by": "our DFT code", "cell": {"a": 4.316, "c": 7.043}, "sites": [["Cd", "2b", "1/3", "2/3", 0], ["Se", "2b", "1/3", "2/3", 0.3757]], "starting_structure": "a measured one from the Crystallography Open Database"}, "defect_in_r²SCAN+rVV10": {"supercell_vectors_Å": [[8.633, 0.0, -7.043], [-4.316, 7.476, -7.043], [4.316, 7.476, 7.043]], "the_16_nearest_atoms_from_the_guest_by_charge_Å": {"+2": [["Se", 0.01, -0.01, 2.42], ["Se", 0.0, 2.29, -0.82], ["Se", 1.98, -1.15, -0.81], ["Se", -1.99, -1.14, -0.8], ["Cd", -0.01, 2.53, 3.51], ["Cd", -2.19, -1.28, 3.51], ["Cd", 2.21, 3.74, 0.04], ["Cd", -4.34, 0.03, 0.04], ["Cd", 0.01, 2.46, -3.58], ["Cd", 4.35, 0.04, 0.01], ["Cd", -2.21, 3.75, 0.0], ["Cd", 2.22, -1.27, 3.52], ["Cd", 2.14, -1.25, -3.57], ["Cd", -2.15, -1.24, -3.57], ["Cd", -2.14, -3.79, 0.0], ["Cd", 2.14, -3.79, 0.04]], "+1": [["Se", 2.03, -1.2, -0.81], ["Se", -0.02, 2.35, -0.82], ["Se", -2.04, -1.17, -0.83], ["Se", 0.01, -0.01, 2.5], ["Cd", 2.14, -1.25, -3.52], ["Cd", 0.0, 2.46, -3.53], ["Cd", -2.16, -1.25, 3.5], ["Cd", 2.16, 3.72, 0.03], ["Cd", 4.32, 0.02, 0.0], ["Cd", -0.01, 2.5, 3.52], ["Cd", -2.15, -1.24, -3.53], ["Cd", -4.32, 0.01, 0.04], ["Cd", -2.15, -3.75, 0.0], ["Cd", -2.19, 3.73, 0.0], ["Cd", 2.14, -3.76, 0.03], ["Cd", 2.18, -1.26, 3.52]], "0": [["Se", -2.11, -1.22, -0.83], ["Se", 2.11, -1.22, -0.82], ["Se", 0.01, 2.44, -0.82], ["Se", 0.01, 0.01, 2.59], ["Cd", -2.14, -1.23, -3.49], ["Cd", 0.02, 2.49, -3.47], ["Cd", 2.17, -1.24, -3.48], ["Cd", -4.3, -0.01, 0.03], ["Cd", -2.13, -1.23, 3.53], ["Cd", -2.15, -3.73, 0.0], ["Cd", 2.16, -3.73, 0.04], ["Cd", 2.16, -1.23, 3.53], ["Cd", 2.17, 3.73, 0.04], ["Cd", -2.15, 3.74, 0.0], ["Cd", 4.32, -0.01, 0.01], ["Cd", 0.01, 2.49, 3.53]]}}}, "notes": {"on all the methods": ["Charges from +2 to −2 were calculated, in a supercell of 48 atoms whose images lie 11.1 Å apart. There, at one mean-value k-point, away from Γ, VASP relaxed 34 defect structures with PBEsol, and then, with r²SCAN+rVV10, the best at each charge that the defect held. A relaxation stops, often at its first step in the second functional, once it is predicted to gain under 4 meV more in the first or 8 meV in the second (16 after its first step), and that gain is counted. One that runs out of steps may have up to 50 meV left. The size correction (after Kumagai and Oba) uses a static permittivity of 9.4 to 10.0 by axis. Of the structures in PBEsol, 12 began from random distortions, at charges of +2, +1 and 0. Where PBEsol left other forms near the best there, the lowest few were relaxed in r²SCAN+rVV10 too. That stage found no clearly lower state that is counted.", "Only the nearest neighbours are listed, so longer bonds may be left out.", "Every value leaves out spin–orbit coupling, which in r²SCAN+rVV10 narrows the host's gap by 0.12 eV (11%).", "The host was relaxed with its symmetry kept. On a coarser k-mesh that both codes took, VASP's gap with the supercell's PAW files differs from our DFT code's in HSE06 by −0.005 eV (−0.3%), and in DD-RSH-CAM by +0.011 eV (+0.5%).", "DD-RSH-CAM's share of exact exchange comes from the electronic permittivity in r²SCAN, and wasn't made self-consistent. Fitted to the screening in the random-phase approximation on r²SCAN's bands, its inverse range is 1.19 Å⁻¹.", "The search can still miss a lower structure. In 91 settled defects of a random sample, twelve further random starting structures at each charge that they held lowered the least energy at some Fermi level by over 0.1 eV in 11, in r²SCAN's first supercell. The median of those falls was 0.4 eV (17% of the gap), and the largest 1.9 eV. Counting unstable charges too, 27 of 424 states fell by over 0.1 eV. This record's values include no such further random structures.", "To scale any error here, 0.1 eV is 6.3% of this crystal's gap in HSE06. The tests and other runs of ours that the methods' notes cite mostly used earlier builds of the programs."], "on r²SCAN+rVV10": ["Aligned by the mean electrostatic potential, HSE06's valence-band top lies 0.29 eV below r²SCAN+rVV10's, and its conduction-band bottom 0.22 eV above r²SCAN+rVV10's, whose gap is 1.07 eV with the supercell's settings. Unless it is said below, a deep level stays put while those edges move, so its depth changes by that edge's shift.", "With r²SCAN+rVV10, VASP also relaxed the states that are stable or nearly so in a larger supercell, of 96 atoms whose images lie 14.1 Å apart, and corrected them likewise. That changed their energies by 0.00 eV at +2, +0.02 eV at +1 and 0.00 eV at 0. In that cell they and the perfect crystal were last relaxed with four k-points in place of one, which by itself changed their energies by up to 0.01 eV. The results include those changes, while the structures and the relaxation that follows a capture are the first cell's. Any other charge takes the change of the nearest one that was repeated. Counting from the valence-band top, the first cell alone gave (+2/+1) at 0.77 eV; (+1/0) at 1.53 eV.", "At a charge of +2, it has 4 Se at 2.43 Å, where Cd had 4 Se at 2.64 Å. At a charge of +1, with one unpaired electron and 90% of the atoms' spin on one Ti, it has 4 Se at 2.49 Å, where Cd had 4 Se at 2.64 Å. At a charge of 0, with two unpaired electrons and 91% of the atoms' spin on one Ti, it has 4 Se at 2.58 Å, where Cd had 4 Se at 2.64 Å.", "At a charge of +2 the defect can capture an electron from the conduction-band bottom, which frees 0.79 eV. The atoms then move, by 1.9 amu^½ Å in mass-weighted distance, and give 0.29 eV to phonons, so the emission peaks at 0.50 eV. Of that relaxation, 0.07 eV is the correction for the cell's size, mostly for the ions' polarisation beyond it. The motion and its forces are only those within the cell. By the forces that set off that motion, the phonons' mean energy is 23 meV, and so the Huang–Rhys factor is 13. That makes the band 0.20 eV wide at half its height in the cold, and 0.30 eV at 300 K. The two states' parabolas cross 0.21 eV up, which is the classical barrier to capture without light. Any error in HSE06's gap passes into these energies. Stiff modes rule the phonons' mean energy, so the Huang–Rhys factor is a lower bound. This isn't the light of a transition within Ti's own d or f shells, which wasn't calculated. In our tests of an earlier version of this method in GaN, emission peaks were 0.15 to 0.9 eV too low, or 4 to 26% of its gap.", "Where Ti has a partly filled d or f shell, its levels are less sure, since r²SCAN misplaces such a shell.", "With the Fermi level less than 0.58 eV above the valence-band top its energy is below zero, so it would form until it had pushed the Fermi level back.", "The chemical potentials rest on energies at 0 K in r²SCAN+rVV10, by our DFT code, of the elements, the host and any competing phases, each relaxed within its symmetry and searched for lower magnetic states in small cells. Those phases were picked from lists of known and predicted crystals by earlier calculations and learned potentials' estimates, so one may have been missed. Unmeasured cells that seem to be only the host with a little of the guest weren't counted."], "on HSE06": ["Our DFT code then relaxed the perfect cell and three of the defect's structures in HSE06, on the same lattice but without dispersion forces. The perfect cell's atoms hardly moved. The valence-band top and the gap of 1.58 eV are HSE06's by our DFT code for the crystal's own cell, whose atoms were relaxed likewise, but on a k-mesh and with its symmetry kept. That hardly changed the gap.", "At each structure's end our DFT code searched for a lower electronic state, with the net spin free. The atoms were held in that search, so it can miss a state that is lower only once they have moved. For the states that count it found none more than 0.03 eV lower.", "With r²SCAN+rVV10, VASP also relaxed the states that are stable or nearly so in a larger supercell, of 96 atoms whose images lie 14.1 Å apart, and corrected them likewise. That changed their energies by 0.00 eV at +2, +0.02 eV at +1 and 0.00 eV at 0. In that cell they and the perfect crystal were last relaxed with four k-points in place of one, which by itself changed their energies by up to 0.01 eV. HSE06 wasn't run in that cell, and its energies at those charges are given the same changes. Any other charge takes the change of the nearest one that was repeated.", "As the Fermi level rises through the gap, the defect's charge goes from +2 to +1, then 0. (+2/+1) lies 0.44 eV above the valence-band top and 1.14 eV below the conduction-band bottom. (+1/0) lies 1.40 eV above the valence-band top and 0.19 eV below the conduction-band bottom. No negative state was found to be stable in the gap.", "Counting from the valence-band top, the study from r²SCAN+rVV10's energies, in the same gap, has (+2/+1) at 0.79 eV; (+1/0) at 1.51 eV.", "At a charge of +2, it has 4 Se at 2.41 Å, where Cd had 4 Se at 2.64 Å. At a charge of +1, with one unpaired electron and 93% of the atoms' spin on one Ti, it has 4 Se at 2.52 Å, where Cd had 4 Se at 2.64 Å. At a charge of 0, with two unpaired electrons and 87% of the atoms' spin on one Ti, it has 4 Se at 2.60 Å, where Cd had 4 Se at 2.64 Å.", "The defect's own relaxation in HSE06 gained 0.01 eV at +2, 0.01 eV at +1 and 0.01 eV at 0.", "At a charge of +2 the defect can capture an electron from the conduction-band bottom, which frees 1.14 eV. The atoms then move, by 2.4 amu^½ Å in mass-weighted distance, and give 0.39 eV to phonons, so the emission peaks at 0.75 eV. Of that relaxation, 0.06 eV is the correction for the cell's size, mostly for the ions' polarisation beyond it. The motion and its forces are only those within the cell. By the forces that set off that motion, the phonons' mean energy is 25 meV, and so the Huang–Rhys factor is 16. That makes the band 0.23 eV wide at half its height in the cold, and 0.35 eV at 300 K. The two states' parabolas cross 0.36 eV up, which is the classical barrier to capture without light. Any error in HSE06's gap passes into these energies. Stiff modes rule the phonons' mean energy, so the Huang–Rhys factor is a lower bound. This isn't the light of a transition within Ti's own d or f shells, which wasn't calculated. This hybrid's light, as it's calculated here, wasn't checked against measurement.", "Where Ti has a partly filled d or f shell, its levels are less sure, since its starting structures and spins come from semilocal functionals, and a hybrid too can misplace such a shell."], "on DD-RSH-CAM": ["Our DFT code then relaxed the perfect cell and three of the defect's structures in DD-RSH-CAM, on the same lattice but without dispersion forces. The perfect cell's atoms hardly moved. The valence-band top and the gap of 2.10 eV are DD-RSH-CAM's by our DFT code for the crystal's own cell, whose atoms were relaxed likewise, but on a k-mesh and with its symmetry kept. That hardly changed the gap. DD-RSH-CAM's share of exact exchange falls from 100% at short range to 16% at long range, which is the inverse of the crystal's electronic permittivity, and is half way between at 0.4 Å.", "At each structure's end our DFT code searched for a lower electronic state, with the net spin free. The atoms were held in that search, so it can miss a state that is lower only once they have moved. For the states that count it found none more than 0.03 eV lower.", "With r²SCAN+rVV10, VASP also relaxed the states that are stable or nearly so in a larger supercell, of 96 atoms whose images lie 14.1 Å apart, and corrected them likewise. That changed their energies by 0.00 eV at +2, +0.02 eV at +1 and 0.00 eV at 0. In that cell they and the perfect crystal were last relaxed with four k-points in place of one, which by itself changed their energies by up to 0.01 eV. DD-RSH-CAM wasn't run in that cell, and its energies at those charges are given the same changes. Any other charge takes the change of the nearest one that was repeated.", "As the Fermi level rises through the gap, the defect's charge goes from +2 to +1, then 0. (+2/+1) lies 0.34 eV above the valence-band top and 1.77 eV below the conduction-band bottom. (+1/0) lies 1.50 eV above the valence-band top and 0.60 eV below the conduction-band bottom. No negative state was found to be stable in the gap.", "Counting from the valence-band top, the study from r²SCAN+rVV10's energies, in HSE06's gap of 1.6 eV, has (+2/+1) at 0.79 eV; (+1/0) at 1.51 eV. That puts (+2/+1) 0.79 eV and (+1/0) 0.08 eV below HSE06's conduction-band bottom.", "At a charge of +2, it has 4 Se at 2.40 Å, where Cd had 4 Se at 2.64 Å. At a charge of +1, with one unpaired electron and 95% of the atoms' spin on one Ti, it has 4 Se at 2.52 Å, where Cd had 4 Se at 2.64 Å. At a charge of 0, with two unpaired electrons and 90% of the atoms' spin on one Ti, it has 4 Se at 2.62 Å, where Cd had 4 Se at 2.64 Å.", "The defect's own relaxation in DD-RSH-CAM gained 0.02 eV at +2, 0.01 eV at +1 and 0.02 eV at 0.", "At a charge of 0 the defect can capture a hole from the valence-band top, which frees 1.50 eV. The atoms then move, by 2.4 amu^½ Å in mass-weighted distance, and give 0.42 eV to phonons, so the emission peaks at 1.08 eV. Of that relaxation, 0.11 eV is the correction for the cell's size, mostly for the ions' polarisation beyond it. The motion and its forces are only those within the cell. By the forces that set off that motion, the phonons' mean energy is 23 meV, and so the Huang–Rhys factor is 18. That makes the band 0.23 eV wide at half its height in the cold, and 0.36 eV at 300 K. The two states' parabolas cross 0.70 eV up, which is the classical barrier to capture without light. Any error in DD-RSH-CAM's gap passes into these energies. Stiff modes rule the phonons' mean energy, so the Huang–Rhys factor is a lower bound. This isn't the light of a transition within Ti's own d or f shells, which wasn't calculated. This hybrid's light, as it's calculated here, wasn't checked against measurement. This capture's relaxation rests on one k-point in the first supercell, and has no usable check on more. ", "Where Ti has a partly filled d or f shell, its levels are less sure, since its starting structures and spins come from semilocal functionals, and a hybrid too can misplace such a shell."]}, "run_times": ["HSE06 single point, with a search for lower states, in our DFT code, 2 runs (48 atoms): 807 to 1,119 s each on 8 vCPUs (AMD EPYC, Intel Xeon).", "HSE06 relaxation, with a search for lower states, in our DFT code, 4 runs (48 atoms): 126 to 958 s each on 8 vCPUs (AMD EPYC, Intel Xeon).", "HSE06 band edges of the host in our DFT code (4 atoms): 13 s on 16 vCPUs (Intel Xeon).", "HSE06 relaxation of the host's own cell in our DFT code (4 atoms): 55 s on 8 vCPUs (Intel Xeon).", "DD-RSH-CAM single point, with a search for lower states, in our DFT code, 2 runs (48 atoms): 430 to 1,506 s each on 8 vCPUs (AMD EPYC, Intel Xeon).", "DD-RSH-CAM relaxation, with a search for lower states, in our DFT code, 4 runs (48 atoms): 306 to 1,898 s each on 8 vCPUs (AMD EPYC, Intel Xeon).", "DD-RSH-CAM band edges of the host in our DFT code (4 atoms): 105 s on 16 vCPUs (Intel Xeon).", "DD-RSH-CAM relaxation of the host's own cell in our DFT code (4 atoms): 51 s on 8 vCPUs (Intel Xeon).", "HSE06 single point of a reference in our DFT code, 2 runs (2 atoms): 21 to 24 s each on 8 vCPUs (AMD EPYC).", "r²SCAN+rVV10 single point, with a search for lower states, in our DFT code, 4 runs (48 atoms): 43 to 352 s each on 8 vCPUs (AMD EPYC, Intel Xeon).", "r²SCAN+rVV10 single point of a reference in our DFT code, 2 runs (2 atoms): 4 to 7 s each on 8 vCPUs (AMD EPYC).", "G₀W₀ of the host in our DFT code (4 atoms): 16 s on 16 vCPUs (AMD EPYC).", "G₀W₀ of a doped supercell in our DFT code (48 atoms): 313 s on 16 vCPUs (AMD EPYC)."]}